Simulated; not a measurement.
{"formula": "Mg2V3O8", "space_group": "C2/m", "property": "effective masses", "method": {"name": "r²SCAN+U without spin–orbit coupling or phonons, as the bare bands' conductivity masses, averaged over each edge's carriers at 300 K", "program": "The DFT code and BoltzTraP2 26.3.1"}, "notes": ["A carrier's mass is the harmonic mean over directions.", "The distance to the next band is the least at one k-point, among the states within 0.1 eV of the edge.", "The masses are averaged over magnetic domains.", "The moments are held in their order, which a real crystal may have lost at 300 K. Another order, even of nearly the same energy, can halve or double a heavy mass.", "These masses can depend strongly on the U, and with the same U two codes differed by a quarter in one of our tests. Real carriers in such a crystal may hop as small polarons, which are left out.", "The remaining notes are on the crystal's structure and ground state.", "r²SCAN+U can choose the wrong magnetic order, or give one to a crystal that really has none.", "A U can give moments to a compound with one d electron that really has none, as it does the metal SrVO₃, and VO₂, whose ions really pair."], "caution": "Some of these results are doubtful; see the notes after them.", "structure": {"cell": {"a": 10.312, "b": 5.971, "c": 4.773, "beta": 110.72}, "sites": [["Mg", "4i", 0.2754, 0, 0.8456], ["V", "2a", 0, 0, 0], ["V", "4h", 0, 0.27, 0.5], ["O", "4i", 0.1065, 0, 0.4006], ["O", "4i", 0.3961, 0, 0.5834], ["O", "8j", 0.1165, 0.2238, 0.8932]], "relaxed_in": "r²SCAN+U (U = 1 eV on V)", "starting_structure": "a calculated one from the Alexandria database"}, "values": {"electron_mass_mₑ": 4.3, "electron_masses_by_direction_mₑ": {"at 4° from c": 2.0, "at 4° from the normal to the bc plane": 8.8, "along b": 12}, "electron_density_of_states_mass_mₑ": 4.0, "effective_density_of_conduction_states_at_300_K_per_cm3": 2e+20, "distance_to_the_next_conduction_band_of_its_spin_eV": 0.38, "hole_mass_mₑ": 5.6, "hole_masses_by_direction_mₑ": {"along b": 3.0, "normal to the ab plane": 8.1, "along a": 13}, "hole_density_of_states_mass_mₑ": 5.7, "effective_density_of_valence_states_at_300_K_per_cm3": 3.4e+20, "distance_to_the_next_valence_band_of_its_spin_eV": 0.05}, "ground_state": {"method": "r²SCAN+U", "program": "dft", "energy_above_hull_meV_per_atom": 55, "magnetic_order": "antiferromagnetic"}, "notes_on_the_results": {"notes": ["The gap of these bands, 0.87 eV, is well under HSE06's, 2.33, but HSE06 can overstate the gaps of such compounds, so either may be the nearer.", "The magnetic cell is twice as large as the crystal's primitive cell. That folds the bands, so the next band can be the same one, brought from another wavevector.", "The remaining notes are on the crystal's structure and ground state.", "The crystal's relaxation began in space group P2 with 26 atoms in the primitive cell, and ended within 0.03 Å of the higher symmetry of space group C2/m.", "Another structure of this formula, one from the Materials Project in space group P31c, lies 12 meV per atom below the crystal.", "Relaxing the crystal in its magnetic order failed or led to another order, so its structure is not its own minimum."], "on_the_method": {"known_error": "We have no test on magnets or on bands as narrow as its electrons' and holes', whose masses depend strongly on the functional and the U, and whose real carriers often hop as small polarons."}}, "run_times": {"this_property": ["r²SCAN+U single point with band energies, 5 runs (26 atoms, 140 k-points, spin-polarised): from 19 s (bands at 14 k-points) to 83 s (bands at 320 k-points) on 16 vCPUs (AMD EPYC), summing to 4.5 min.", "BoltzTraP2, band interpolation and Boltzmann transport (26 atoms, 10 bands, 377 irreducible k-points): 10 s on 4 vCPUs (Intel Xeon).", "Together these used 72 vCPU-minutes."]}}